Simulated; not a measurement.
{"formula": "EuRh(PO4)2", "space_group": "C2/m", "property": "orbital make-up of the electronic states", "method": {"name": "r²SCAN, with Löwdin's projections of the states", "program": "our DFT code", "known_error": "In our tests on 61 crystals, our DFT code and VASP agreed within 0.05 eV on a centre and 1 point on a share nine times in ten, but another choice of orbitals often changes a share by 10 to 60% of itself, and typically moves a centre by 0.1 eV, or by 0.3 for an early metal's d and 0.7 for a metal's p."}, "notes": ["Our DFT code projects the states on free atoms' orbitals, made orthogonal by Löwdin's method, and our own script averages over energy, so counts and shares are approximate.", "A shell's centre is the mean energy of the middle 80% of its filled states, over all its element's atoms, and its marks are the means around their 10% and 90% points. Its count includes its share of the bonds, so a formally empty shell has one too.", "What a shell has below the lowest energy that is counted, as in the 2s bands of N, O and F, is left out, so its count can be short.", "Energies are from the Fermi level, and states are counted down to −12 eV. A shell may have gaps between its marks, so its centre is a mean and needn't be a level. Weight in a distant band can pull a mark far out, and the centre too.", "Densities of states are of both spins, and are converged to about 5%, except beside narrow peaks and in dips. Those at the Fermi level are averaged over about 0.1 eV, so beside a steep edge they take in its tail.", "The rest of the states lies in shells that aren't named, such as most elements' outer s, or in no orbital, as between the atoms. Most metals' empty p shells aren't projected on, so their neighbours' counts and shares take in part of that weight.", "The d shell of Eu is wide enough to take in part of the neighbours' states, so its weight in the filled states and at the Fermi level can be too high.", "These states are calculated without spin–orbit coupling, which would split Eu 4f.", "The remaining notes are on the crystal's structure and ground state.", "r²SCAN can make the volume of a compound of divalent Eu 5% too small. It also binds trivalent Eu too weakly, by about 0.6 eV for each Eu atom beyond its usual error, in our test against measurement.", "r²SCAN can choose the wrong magnetic order in a metal."], "caution": "The crystal's structure or ground state is in some doubt; see the notes after the results.", "values": {"filled_shells": {"Eu 5d": {"electrons_per_atom": 0.9, "centre_eV": -4.74, "lower_mark_eV": -7.7, "upper_mark_eV": -2.4}, "Eu 4f": {"electrons_per_atom": 6.4, "centre_eV": -0.97, "lower_mark_eV": -1.6, "upper_mark_eV": -0.4}, "Rh 4d": {"electrons_per_atom": 7.2, "centre_eV": -2.52, "lower_mark_eV": -7.1, "upper_mark_eV": -0.3}, "P 3p": {"electrons_per_atom": 1.0, "centre_eV": -6.39, "lower_mark_eV": -7.7, "upper_mark_eV": -3.4}, "O 2p": {"electrons_per_atom": 4.9, "centre_eV": -4.25, "lower_mark_eV": -7.7, "upper_mark_eV": -1.8}}, "states_at_the_fermi_level_per_eV_per_atom": 0.55, "mean_states_per_eV_per_atom_in_ranges_from_the_fermi_level": {"−1.5 to 0 eV": 0.66, "−0.3 to 0 eV": 0.45, "0 to 0.3 eV": 0.28, "0 to 1.5 eV": 0.056}, "shares_at_the_fermi_level_percent": {"Eu 4f": 65, "O 2p": 17, "Rh 4d": 16, "the rest": 1}, "states_at_the_fermi_level_per_eV_per_atom_of_its_element": {"Eu 5d": 0.011, "Eu 4f": 4.27, "Rh 4d": 1.08, "P 3p": 0.011, "O 2p": 0.14}}, "structure": {"cell": {"a": 7.896, "b": 5.232, "c": 7.1, "beta": 93.29}, "sites": [["Eu", "2a", 0, 0, 0], ["Rh", "2c", 0, 0, 0.5], ["P", "4i", 0.3676, 0, 0.7179], ["O", "4i", 0.2486, 0, 0.5426], ["O", "4i", 0.2938, 0, 0.9113], ["O", "8j", 0.0181, 0.2562, 0.2872]], "relaxed_in": "r²SCAN", "starting_structure": "a calculated one, made by putting other elements into a structure from the Materials Project or the Crystallography Open Database and relaxing it with the learned potential PET-OMat"}, "ground_state": {"method": "r²SCAN", "program": "our DFT code", "energy_above_hull_meV_per_atom": 13, "magnetic_order": "ferrimagnetic", "kind_of_order_is_decided_in_this_method": false}, "notes_on_the_results": {"notes": ["Within 1.5 eV of the Fermi level the density of states, per eV and atom and averaged over about 0.1 eV, is highest (1.18) at −0.75 eV. It stays above half of that from −1.13 to −0.28 eV. Within 1.5 eV of the Fermi level it is lowest (0.000) at +1.10 eV.", "The remaining notes are on the crystal's structure and ground state.", "Another structure of this formula, one built by analogy with a form of SrTiP₂O₈, in space group C2/c, lies 9 meV per atom below the crystal.", "Its Eu has a moment of about 6 μB, which marks it as trivalent, or nearly so. The real trivalent ion has no moment in its ground state, since its orbital moment, which is left out here, cancels its spin. r²SCAN also puts its one empty majority-spin 4f level at or just above the Fermi level, which closes any real gap or makes it far too narrow.", "The magnetic order is undecided, since the lowest states are too close to rank with confidence.", "The ground state's Fermi level lies about 0.3 eV below a gap of about 1.7 eV, with 2 holes between them for every 24 atoms. r²SCAN puts europium's filled 4f states too high, which often closes a gap, and then makes its magnetic order unreliable. In that functional the crystal's electrons nearly fill whole bands, so the real one may well be a semiconductor."]}, "run_times": {"this_property": ["Our DFT code, r²SCAN single point with density of states (24 atoms, 192 k-points, 1,125-point k-mesh for the density of states, spin-polarised): 6.0 min on 16 vCPUs (Intel Xeon)."]}}